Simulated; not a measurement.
{"formula": "YPd9Zn2", "space_group": "P4/mmm", "property": "relaxed structure and formation energy", "method": {"name": "r²SCAN", "program": "dft", "known_error": "On alloys and other crystals with few anions or none in our tests, it missed measured formation enthalpies by 0.05 eV per atom and volumes by 1.5% on average. Its competing phases and elements may have used any of our builds. Put on one zero, their energies agreed within 0.13 meV per atom in nine of ten, but about one magnetic run in fifty ended in another state."}, "notes": ["A learned potential took the relaxation's first steps, and DFT finished it. No distortion of lower symmetry was looked for, except any that an order of spins or orbitals brings, so the crystal may be unstable against one.", "The hull is built from a list of measured and predicted phases of these elements, in the same method. Most of those were relaxed by a learned potential and then loosely by DFT, which in a few left the potential's cell as it was.", "In our tests the cohesive energies of 22 transition metals missed by 0.4 eV per atom on average, and a compound carries its elements' errors in proportion.", "The states at the Fermi level are averaged over about 0.1 eV.", "A label such as Pd1 counts that element's sites, in the structure's order.", "The formation energy is relative to hcp Y (ferromagnetic in r²SCAN, unlike the real metal; the moments lower that metal by about 40 meV per Y atom), fcc Pd (ferromagnetic in r²SCAN, unlike the real metal; the moments lower that metal by about 10 meV per Pd atom) and hcp Zn.", "Our list of phases has no other structure of this formula, so none was compared."], "structure": {"cell": {"a": 3.998, "c": 11.596}, "sites": [["Y", "1a", 0, 0, 0], ["Pd", "1c", 0.5, 0.5, 0], ["Pd", "2e", 0, 0.5, 0.5], ["Pd", "2h", 0.5, 0.5, 0.34], ["Pd", "4i", 0, 0.5, 0.1824], ["Zn", "2g", 0, 0, 0.3434]], "relaxed_in": "r²SCAN", "before_relaxation": {"source": "a calculated one from the Alexandria database", "space_group": "P4/mmm", "cell": {"a": 4.025, "c": 11.783}, "sites": [["Y", "1a", 0, 0, 0], ["Pd", "1c", 0.5, 0.5, 0], ["Pd", "2e", 0, 0.5, 0.5], ["Pd", "2h", 0.5, 0.5, 0.3396], ["Pd", "4i", 0, 0.5, 0.1814], ["Zn", "2g", 0, 0, 0.3431]]}}, "values": {"formation_energy_eV_per_atom": -0.489, "energy_above_hull_meV_per_atom": 47, "cohesive_energy_eV_per_atom": 4.15, "band_gap_eV": 0.0, "states_at_fermi_level_per_eV_per_atom": 0.94, "unenhanced_sommerfeld_coefficient_mJ_per_K2_per_mol_of_atoms": 2.21, "density_g_per_cm3": 10.55, "volume_Å3_per_atom": 15.44, "magnetic_order": "none", "dimensions_of_bonding": 3, "is_polar": false, "nearest_neighbours_Å": {"Pd–Zn": 2.7, "Pd–Pd": 2.71, "Y–Pd": 2.83}, "neighbours": {"Y": "12 Pd (4 at 2.83 and 8 at 2.91 Å) [cuboctahedron]", "Pd1": "4 Y at 2.83 Å and 8 Pd at 2.91 Å [cuboctahedron]", "Pd2": "4 Zn at 2.70 Å and 8 Pd (4 at 2.73 and 4 at 2.83 Å) [cuboctahedron]", "Pd3": "8 Pd (4 at 2.71 and 4 at 2.73 Å) and 4 Zn at 2.83 Å [cuboctahedron]", "Pd4": "8 Pd (2 at 2.71, 4 at 2.83 and 2 at 2.91 Å), 2 Zn at 2.74 Å and 2 Y at 2.91 Å [cuboctahedron]", "Zn": "12 Pd (4 at 2.70, 4 at 2.74 and 4 at 2.83 Å) [cuboctahedron]"}, "shortest_distances_of_other_pairs_Å": {"Zn–Zn": 3.63, "Y–Zn": 3.98, "Y–Y": 4.0}, "lowest_mixture_of_other_formulas": [{"formula": "Pd2Zn", "space_group": "Pnma", "share_of_atoms": 0.5, "formation_energy_eV_per_atom": -0.48, "structure_is_from": "the Materials Project"}, {"formula": "YPd7", "space_group": "Fm-3m", "share_of_atoms": 0.333, "formation_energy_eV_per_atom": -0.448, "structure_is_by_analogy": true}, {"formula": "YPd3", "space_group": "Pm-3m", "share_of_atoms": 0.167, "formation_energy_eV_per_atom": -0.883, "structure_is_from": "the Materials Project"}], "energy_above_that_mixture_meV_per_atom": 47}, "notes_on_the_results": {"notes": ["No lower state came from starting with parallel or opposed spins."]}, "run_times": {"relaxation_and_ground_state": ["The learned potential PET-MAD, first guess at the structure, which DFT may not use (12 atoms): 12 s on 4 vCPUs (AMD EPYC).", "r²SCAN single point, 16 runs (12 atoms): from 6 s (243 k-points, light settings) to 15 s (243 k-points, spin-polarised, light settings) on 4 vCPUs (AMD EPYC), summing to 3.1 min.", "r²SCAN single point, 6 runs (spin-polarised, light settings): from 12 s (12 atoms, 243 k-points) to 19 s (24 atoms, 98 k-points) on 16 vCPUs (AMD EPYC), summing to 94 s.", "r²SCAN relaxation (12 atoms, 196 k-points, 8 steps): 13 s on 16 vCPUs (AMD EPYC).", "r²SCAN single point with band energies (12 atoms, 256 k-points, bands at 126 k-points): 11 s on 16 vCPUs (AMD EPYC).", "Together these used 45 vCPU-minutes."]}}